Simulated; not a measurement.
{"formula": "Sr2Cu3AuGa4", "space_group": "P-4m2", "property": "Bader charges", "method": {"name": "r²SCAN, with Bader's analysis of the density", "program": "our DFT code", "known_error": "In our tests on over 100 crystals, our DFT code's and VASP's mean charges of an element differed by 0.01 e in the median, and by about 0.3 e at most, in perchlorates, where our DFT code's match a calculation with all the electrons."}, "notes": ["Sites are numbered by element in the order of the structure's list, and are given only where an element's atoms differ by 0.05 e or more.", "A Bader charge is not an oxidation state: in a salt it's usually smaller, and in an alloy it also counts how the atoms share the space.", "Our own script averages the atoms' charges, and gives any maximum of the density on a bond between two like atoms of a non-metal or metalloid to those atoms.", "Electrons between the atoms, as in an electride, count as an atom's unless the density has a maximum there.", "The values leave out spin–orbit coupling."], "structure": {"cell": {"a": 4.319, "c": 10.382}, "sites": [["Sr", "2g", 0, 0.5, 0.2529], ["Cu", "1a", 0, 0, 0], ["Cu", "2g", 0, 0.5, 0.6247], ["Au", "1b", 0.5, 0.5, 0], ["Ga", "1c", 0.5, 0.5, 0.5], ["Ga", "1d", 0, 0, 0.5], ["Ga", "2g", 0, 0.5, 0.868]], "relaxed_in": "r²SCAN", "starting_structure": "a calculated one from the Alexandria database"}, "values": {"mean_charges_e": {"Sr": 1.38, "Cu": -0.47, "Au": -1.03, "Ga": -0.08}, "charges_of_unlike_sites_e": {"Cu1": -0.25, "Cu2": -0.58, "Ga1": -0.15, "Ga2": -0.14, "Ga3": -0.02}, "mean_basin_volumes_Å3": {"Sr": 18.4, "Cu": 18.2, "Au": 25.3, "Ga": 19.2}}, "ground_state": {"method": "r²SCAN", "program": "our DFT code", "energy_above_hull_meV_per_atom": 65, "magnetic_order": "none"}, "run_times": {"this_property": ["Our DFT code, r²SCAN single point with Bader charges (10 atoms, 432 k-points): 43 s on 4 vCPUs (AMD EPYC)."]}}